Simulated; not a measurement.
{"formula": "MgMn2O4", "space_group": "I4_1/amd", "property": "lattice thermal conductivity", "of": {"temperature_K": 300}, "method": {"name": "the phonons' Boltzmann equation with three-phonon, four-phonon and isotope scattering but none by spins, and wave-like tunnelling between branches, on forces from r²SCAN+U", "program": "The DFT code, phono3py 4.13 and FourPhonon 1.3, with our own scripts for the force constants", "known_error": "In our test of r²SCAN near 300 K on 44 crystals that are bonded in three dimensions, it lay typically 13% above single crystals' measured values and 50% above polycrystals', and one in ten was off by a factor of 2. None of those was a metal or a magnet, or held hydrogen."}, "notes": ["The crystal is taken as perfectly ordered, and any mixing of its elements on one kind of site, as in a solid solution, would usually lower the conductivity, and greatly if their masses differ widely.", "The conductivity is a mean over directions, for the perfect lattice as it is at 0 K, whether or not that survives to this temperature.", "The force constants were fitted to the forces in 72 randomly displaced supercells, with Born charges found by perturbation theory with PBEsol+U, on the crystal as relaxed in that, with a U of 3.9 eV on Mn.", "The strongest bonds set the cubic forces' share, which says little of a loosely held atom.", "The carriers' medians are weighted by the heat that each mode carries, and that of the free path needn't be the product of the other two. These medians follow whichever modes still carry the heat, so more scattering can raise them.", "Branches are counted from the lowest at each wavevector.", "The phonons' mesh has 490 wavevectors, and a listed mode's share of the heat is that of all its equivalent wavevectors together. The modes nearest Γ also stand for the longer waves that the mesh misses, so their shares, and those of the lowest frequencies, depend on the mesh.", "Tunnelling between branches is in the conductivity, and is left out of the shares of the heat and of the medians.", "The grains' walls are taken to scatter every phonon. The values by axis within one grain have the bulk crystal's tunnelling.", "The heat capacity and the diffusivity too are the vibrations' alone.", "Wavevectors q are in the reciprocal axes of the conventional cell.", "The remaining notes are on the crystal's structure and ground state.", "In our tests on oxides, the gap in r²SCAN with a U missed measured ones by 0.5 eV on average, and was about as often too wide as too narrow.", "r²SCAN+U can choose the wrong magnetic order, or give one to a crystal that really has none."], "caution": "The crystal's structure or ground state is in some doubt; see the notes after the results.", "values": {"conductivity_W_per_m_K": 21, "conductivity_by_axis_W_per_m_K": {"a": 24, "b": 24, "c": 14}, "isotopically_pure_conductivity_W_per_m_K": 21, "conductivity_in_100_nm_grains_W_per_m_K": 11, "conductivity_by_axis_within_one_100_nm_grain_W_per_m_K": {"a": 13, "b": 13, "c": 5.9}, "frequency_below_which_heat_is_carried_in_100_nm_grains_cm-1": {"50%": 112, "90%": 364}, "percent_of_heat_by_the_lowest_three_branches_in_100_nm_grains": 63, "lattice_thermal_diffusivity_mm2_per_s": 7.3, "isochoric_heat_capacity_MJ_per_m3_K": 2.83, "heat_carriers": {"median_free_path_nm": 100, "median_speed_km_per_s": 3.9, "median_lifetime_ps": 21, "percent_of_heat_capacity_that_carries_half_the_heat": 0.79}, "frequency_below_which_heat_is_carried_cm-1": {"50%": 83, "90%": 232}, "percent_of_heat_by_frequency_cm-1": {"0 to 50": 21, "50 to 100": 43, "100 to 150": 17, "150 to 200": 6, "200 to 250": 4, "250 to 300": 2, "300 to 350": 2, "350 to 400": 1, "over 400": 4}, "percent_of_heat_by_branch": {"1": 25, "2": 39, "3": 16, "4": 2, "5": 3, "6": 0, "7 to 42": 14}, "modes_that_carry_the_most_heat": [{"branch": 3, "at": "q = (1/7, 0, 0)", "equivalent_wavevectors": 4, "frequency_cm-1": 69, "speed_km_per_s": 7.9, "lifetime_ps": 39, "percent_of_heat": 5.3}, {"branch": 2, "at": "q = (1/7, 1/7, 1/5)", "equivalent_wavevectors": 8, "frequency_cm-1": 66, "speed_km_per_s": 4.8, "lifetime_ps": 65, "percent_of_heat": 4.6}, {"branch": 2, "at": "q = (1/7, 0, 0)", "equivalent_wavevectors": 4, "frequency_cm-1": 32, "speed_km_per_s": 3.9, "lifetime_ps": 130, "percent_of_heat": 4.3}, {"branch": 2, "at": "q = (2/7, 1/7, 1/5)", "equivalent_wavevectors": 16, "frequency_cm-1": 85, "speed_km_per_s": 5.1, "lifetime_ps": 28, "percent_of_heat": 3.8}, {"branch": 1, "at": "q = (1/7, 0, 1/5)", "equivalent_wavevectors": 8, "frequency_cm-1": 37, "speed_km_per_s": 3.5, "lifetime_ps": 85, "percent_of_heat": 3.6}, {"branch": 3, "at": "q = (1/7, 0, 1/5)", "equivalent_wavevectors": 8, "frequency_cm-1": 83, "speed_km_per_s": 7.4, "lifetime_ps": 18, "percent_of_heat": 3.3}, {"branch": 2, "at": "q = (1/7, 1/7, 0)", "equivalent_wavevectors": 4, "frequency_cm-1": 59, "speed_km_per_s": 4.9, "lifetime_ps": 71, "percent_of_heat": 3.0}, {"branch": 1, "at": "q = (1/7, 0, 0)", "equivalent_wavevectors": 4, "frequency_cm-1": 23, "speed_km_per_s": 2.9, "lifetime_ps": 160, "percent_of_heat": 3.0}], "heat_capacity_weighted_anharmonic_linewidth_percent_of_frequency": 1.0, "cubic_forces_at_classical_thermal_displacements_percent_of_harmonic": 16, "four_phonon_percent_of_heat_carrying_phonons_scattering": 5, "tunnelling_percent_of_conductivity": 3}, "structure": {"origin_choice": 2, "cell": {"a": 5.727, "c": 9.332}, "sites": [["Mg", "4a", 0, 0.75, 0.125], ["Mn", "8d", 0, 0, 0.5], ["O", "16h", 0, 0.0243, 0.2538]], "relaxed_in": "r²SCAN+U (U = 1.7 eV on Mn)", "starting_structure": "a measured one from the Crystallography Open Database"}, "ground_state": {"method": "r²SCAN+U", "program": "dft", "energy_above_hull_meV_per_atom": 0, "magnetic_order": "antiferromagnetic"}, "notes_on_the_results": {"notes": ["The forces are those of the antiferromagnetic state that was calculated, at 0 K. Its spins or orbitals then have less symmetry than the crystal, so the fit averages the force constants over their domains, and misses the harmonic forces by 2.4%. Heat that the spins carry is left out, and so is their scattering of phonons. That scattering would lower the lattice's part, above all where the spins are disordered. In our test at 300 K, MnF₂, MnO and MnTe, and NiO and Fe₂O₃ with a U, came out at 0.7 to 1.4 times their measured conductivities, but Cr₂O₃ at 3.4 times.", "The conductivity would be 5% higher without four-phonon scattering, and unchanged in the relaxation-time approximation.", "Our own correction for the longest sound waves, which phono3py's mesh samples poorly, gives 15% of the conductivity.", "Tunnelling isn't calculated again for the mean values without four-phonon scattering, with one isotope of each element and in grains, but is held at 0.56 W/(m K).", "By the fitted force constants, the lowest optical mode at Γ is 135 cm⁻¹, with 80% of its kinetic energy on Mn and 17% on O; and the lowest mode of the waves that double the cell, at q = (1/2, 0, 1/2), is 94 cm⁻¹, moving the atoms mostly perpendicular to c, with 65% of its kinetic energy on Mn and 33% on O.", "A separate calculation of its harmonic spectrum, by frozen waves, found no imaginary mode at its own wavevectors.", "The remaining notes are on the crystal's structure and ground state.", "In its magnetic order, a distortion strains the crystal by up to 0.3%, which is averaged out in the structure that is given."]}, "run_times": {"this_property": ["Drawing of randomly displaced supercells: 1 s on 4 vCPUs (AMD EPYC).", "r²SCAN+U single point, 76 runs (spin-polarised): from 15 s (42 atoms, 12 k-points) to 81 s (70 atoms, 16 k-points) on 16 vCPUs (AMD EPYC), summing to 42 min.", "PBEsol+U single point, 4 runs (14 atoms, spin-polarised): from 7 s (32 k-points, light settings) to 12 s (4×4×4 k-mesh) on 4 vCPUs (AMD EPYC), summing to 36 s.", "PBEsol+U single point (14 atoms, 245 k-points, spin-polarised): 9 s on 16 vCPUs (AMD EPYC).", "PBEsol+U search for the lowest filling of the orbitals, 2 runs (14 atoms, 16 k-points, spin-polarised, light settings): 4 to 5 s each on 4 vCPUs (AMD EPYC).", "PBEsol+U relaxation (14 atoms, 4×4×4 k-mesh, spin-polarised, 5 steps): 9 s on 16 vCPUs (AMD EPYC).", "PBEsol+U single point with band energies, 4 runs (14 atoms, 245 k-points, spin-polarised): from 7 s (bands at 10 k-points) to 16 s (bands at 137 k-points) on 16 vCPUs (AMD EPYC), summing to 47 s.", "PBEsol+U DFPT permittivity and Born charges with their ground state (14 atoms, 5×5×5 k-mesh, 6×6×6 k-mesh for the field's response in a reduced basis, spin-polarised): 2.8 min on 16 vCPUs (AMD EPYC).", "phono3py and FourPhonon, phonon Boltzmann transport with three-phonon scattering and randomly sampled four-phonon processes, after a fit of force constants to given forces (14 atoms, 490 three-phonon q-points): 2.9 min on 16 vCPUs (Intel Xeon).", "Together these used 13 vCPU-hours."]}}